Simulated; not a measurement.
{"formula": "Ta2NbC3", "space_group": "Immm", "property": "plasma frequency and Fermi velocity", "method": {"name": "r²SCAN", "program": "The DFT code and BoltzTraP2 26.3.1", "known_error": "In our tests on 28 metals, its plasma frequencies missed the measured ones by 13% in the median and were mostly too high, most of all in the magnets Fe and FeSn, at 1.7 and 2.6 times the measured."}, "notes": ["BoltzTraP2 interpolated the bands from 454 irreducible k-points. The sums over the Fermi surface are at 300 K, without spin–orbit coupling. The plasma frequency is Drude's, unscreened. All electrons are taken to have one mean free path λ, which isn't calculated. Correlations that make electrons heavier are left out."], "structure": {"cell": {"a": 3.159, "b": 4.468, "c": 9.486}, "sites": [["Ta", "4i", 0, 0, 0.3349], ["Nb", "2a", 0, 0, 0], ["C", "2d", 0.5, 0, 0.5], ["C", "4j", 0.5, 0, 0.1697]], "relaxed_in": "r²SCAN", "starting_structure": "a calculated one from the Alexandria database"}, "values": {"plasma_frequency_eV": 7.41, "rms_fermi_velocity_1e5_m_per_s": 8.96, "resistivity_times_mean_free_path_1e-16_ohm_m2": 8.18, "lowest_plasma_frequency_eV": 6.92, "highest_plasma_frequency_eV": 8.05, "resistivity_times_mean_free_path_along_best_axis_1e-16_ohm_m2": 7.0, "resistivity_times_mean_free_path_along_worst_axis_1e-16_ohm_m2": 9.31}, "ground_state": {"method": "r²SCAN", "program": "dft", "energy_above_hull_meV_per_atom": 13, "magnetic_order": "none"}, "notes_on_the_results": {"notes": ["The plasma frequency is 8.05 eV along b, 7.21 along a and 6.92 along c, with a root mean square of 7.41.", "The resistivity times λ is 7.00 × 10⁻¹⁶ Ω m² along b, 8.59 along a and 9.31 along c, with a harmonic mean of 8.18."]}, "run_times": {"this_property": ["r²SCAN single point with band energies, 3 runs (6 atoms, 648 k-points): from 8 s (bands at 192 k-points) to 12 s (bands at 454 k-points) on 4 vCPUs (AMD EPYC), summing to 31 s.", "BoltzTraP2, band interpolation and Boltzmann transport, 2 runs (6 atoms, 4 bands): 9 s (454 irreducible k-points) and 12 s (192 irreducible k-points) on 4 vCPUs (AMD EPYC).", "Together these used 3.5 vCPU-minutes."]}}